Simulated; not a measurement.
{"formula": "Rb2Ca2US6", "space_group": "C2/m", "property": "orbital make-up of the electronic states", "method": {"name": "r²SCAN+rVV10, with Löwdin's projections of the states", "program": "our DFT code", "known_error": "In our tests on 61 crystals, our DFT code and VASP agreed within 0.05 eV on a centre and 1 point on a share nine times in ten, but another choice of orbitals often changes a share by 10 to 60% of itself, and typically moves a centre by 0.1 eV, or by 0.3 for an early metal's d and 0.7 for a metal's p."}, "notes": ["Our DFT code projects the states on free atoms' orbitals, made orthogonal by Löwdin's method, and our own script averages over energy, so counts and shares are approximate.", "A shell's centre is the mean energy of the middle 80% of its filled states, over all its element's atoms, and its marks are the means around their 10% and 90% points. Its count includes its share of the bonds, so a formally empty shell has one too.", "Energies are from the valence-band top, and states are counted down to −12 eV, or −17 for Rb 4p, U 6d and S 3p. A shell may have gaps between its marks, so its centre is a mean and needn't be a level. Weight in a distant band can pull a mark far out, and the centre too.", "In reality the 5f states of U are much changed by spin–orbit coupling and by correlation, which are left out, so their figures are only a rough guide.", "The shares of the highest filled and the lowest empty state are means over any states that are degenerate with them. Those within 0.3 eV can differ, since a flatter band nearby can outweigh that state.", "The rest of the states lies in shells that aren't named, such as most elements' outer s, or in no orbital, as between the atoms. Most metals' empty p shells aren't projected on, so their neighbours' counts and shares take in part of that weight.", "The empty d shell of Ca is projected on for the shares, and not for the counts.", "The d shells of Ca and U are wide enough to take in part of the neighbours' states, so their weight in the filled states can be too high.", "These states are calculated without spin–orbit coupling, which would split Rb 4p.", "The remaining notes are on the crystal's structure and ground state.", "The gap in r²SCAN+rVV10 is typically 20 to 30% too narrow, by our tests.", "With spin–orbit coupling a gap in r²SCAN+rVV10 is usually too narrow, so it needn't be nearer the real one than the gap without."], "structure": {"cell": {"a": 6.992, "b": 11.95, "c": 8.062, "beta": 107.68}, "sites": [["Rb", "4g", 0, 0.1753, 0], ["Ca", "4h", 0, 0.3343, 0.5], ["U", "2c", 0, 0, 0.5], ["S", "4i", 0.2361, 0, 0.3111], ["S", "8j", 0.2188, 0.1529, 0.6895]], "relaxed_in": "r²SCAN+rVV10", "starting_structure": "a calculated one from the Alexandria database"}, "values": {"filled_shells": {"Rb 4p": {"electrons_per_atom": 6.0, "centre_eV": -9.95, "lower_mark_eV": -10.6, "upper_mark_eV": -9.7}, "U 6d": {"electrons_per_atom": 2.9, "centre_eV": null, "lower_mark_eV": null, "upper_mark_eV": -1.7}, "U 5f": {"electrons_per_atom": 2.7, "centre_eV": -0.9, "lower_mark_eV": -1.6, "upper_mark_eV": -0.6}, "S 3p": {"electrons_per_atom": 4.8, "centre_eV": -1.29, "lower_mark_eV": -2.4, "upper_mark_eV": -0.4}}, "shares_within_0.3_eV_of_the_valence_band_top_percent": {"S 3p": 93, "Ca 3d": 4, "U 5f": 1, "the rest": 2}, "shares_within_0.3_eV_of_the_conduction_band_bottom_percent": {"U 5f": 99}, "shares_of_the_highest_filled_state_percent": {"S 3p": 96, "Ca 3d": 2, "the rest": 2}, "shares_of_the_lowest_empty_state_percent": {"U 5f": 99, "Ca 3d": 1}}, "ground_state": {"method": "r²SCAN+rVV10", "program": "our DFT code", "energy_above_hull_meV_per_atom": 45, "magnetic_order": "none"}, "notes_on_the_results": {"notes": ["Part of U 6d lies far down, among the s bands, which pull its lower mark down to −11.3 eV, and can pull its centre too, which comes out at −4.00 eV, so neither is given as a value.", "The highest energy at which Rb 4p holds most of the states is −9.53 eV, and the next band begins 6.60 eV above that."]}, "run_times": {"this_property": ["Our DFT code, r²SCAN+rVV10 single point with density of states, 2 runs (11 atoms, 100 k-points, 800-point k-mesh for the density of states): 36 to 67 s each on 16 vCPUs.", "Of these, the runs added for the analysis of the shells (methods run: r²SCAN+rVV10) used 9.6 vCPU-minutes.", "Of these, the runs added for the analysis of the band edges (methods run: r²SCAN+rVV10) used 18 vCPU-minutes.", "A calculation may also rest on runs that weren't added for it."]}}